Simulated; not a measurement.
{"formula": "NdCuO2", "space_group": "R-3m", "property": "band gap under pressure", "method": {"name": "r²SCAN, from cells of slightly less and more volume with the shape and atoms relaxed, at 0 K", "program": "our DFT code", "known_error": "In our tests of r²SCAN on nine mostly stiff crystals without moments, the gap's dE/d ln V was on average 1.0 eV from the measured one and its dE/dP 7 meV per GPa, though a soft crystal's error per GPa can be many times that; none of those tests used our PAW files with 4f in the core."}, "notes": ["With 4f held in the core, the band edges are those of the other electrons, and the real crystal may have a 4f level between them.", "The remaining notes are on the crystal's structure and ground state.", "Nd is calculated as trivalent, with its 4f electrons held in the core, so their moment and levels are left out. Its PAW file is pslibrary's, regenerated with an added f projector that was set by agreement with VASP.", "r²SCAN binds monovalent Cu in oxides too weakly against divalent Cu and the metal, by about 0.1 eV for each Cu atom in our test against measurement. So it makes Cu₂O unstable against CuO and Cu, though the real one is stable.", "r²SCAN puts Cu's and Ag's filled d levels too high, so such a compound's gap is typically 0.8 to 1.5 eV too narrow, and can close."], "caution": "Some of these results are doubtful; see the notes after them.", "values": {"gap_slope_with_pressure_meV_per_GPa": 4.3, "gap_slope_with_log_volume_eV": -0.5, "least_direct_gap_slope_with_log_volume_eV": -0.39, "hydrostatic_bulk_modulus_GPa": 115}, "structure": {"cell": {"a": 3.746, "c": 17.009}, "sites": [["Nd", "3a", 0, 0, 0], ["Cu", "3b", 0, 0, 0.5], ["O", "6c", 0, 0, 0.3943]], "relaxed_in": "r²SCAN", "starting_structure": "a measured one from the Crystallography Open Database"}, "ground_state": {"method": "r²SCAN", "program": "our DFT code", "energy_above_hull_meV_per_atom": 38, "band_gap_eV": 2.65, "magnetic_order_without_4f_moments": "none"}, "notes_on_the_results": {"notes": ["With 2% less and more volume (steps of 0.02 in ln V), and the shape and atoms relaxed, the pressure changes by +2.40 and −2.21 GPa, which is a bulk modulus of 115 GPa. Each 1% of volume changes a by 0.41% and c by 0.19%.", "The r²SCAN gap changes by +9 meV when squeezed and by −11 meV when stretched, so dE/d ln V is −0.50 eV and dE/dP is 4.3 meV per GPa.", "The least direct gap changes by +7 meV when squeezed and by −9 meV when stretched, so its dE/d ln V is −0.39 eV and its dE/dP is 3.4 meV per GPa.", "A slope of under 1 eV in the volume is within the method's error, so even its sign is unsure."]}, "run_times": {"this_property": ["Our DFT code, r²SCAN relaxation in a fixed cell, 5 runs (4 atoms, 675 k-points): from 8 s (1 step) to 13 s (3 steps) on 4 vCPUs (AMD EPYC), summing to 51 s.", "Our DFT code, r²SCAN single point with band energies, 3 runs (4 atoms, 196 k-points, bands at 37 k-points): 6 s each on 4 vCPUs (AMD EPYC), summing to 18 s.", "Together these used 4.6 vCPU-minutes."]}}